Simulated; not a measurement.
{"defect": "interstitial O", "place": "2.4 Å into the amorphous SiO₂ from interface 3, the second interface of SiO₂ with ZrO₂", "stack": "ZrO₂/SiO₂ on Si(001)", "series": ["interstitial O in a stack of ZrO₂/SiO₂ on Si(001), by its depth at interface 3, the second interface of SiO₂ with ZrO₂"], "model": "The clean cell has 289 atoms and is 10.9 × 10.9 Å in the plane. It repeats 16 Å of Si, 6 Å of amorphous SiO₂, 10 Å of amorphous ZrO₂ and 6 Å of amorphous SiO₂, with no vacuum. The cell is a periodic stack of 16 Å of Si(001), at its own r²SCAN lattice in the plane, and 10 Å of amorphous ZrO₂, of about 5.5 g/cm³, with 6 Å of amorphous SiO₂ between them on each side. The channel's two faces have 24 Si–O and 4 Si–H bonds, and 2 Si–Si between their own atoms. The film has just enough oxygen to close every shell. The learned potentials NEP89 and PET-MAD melted the film and cooled it over about 160 ps, with restraints that kept the faces' chosen bonds, the layers and a small dipole, and kept it from crystallising. It was chosen from several such quenches for a clean gap and a weak field in the channel, in r²SCAN, as HfO₂/SiO₂ on Si(001), whose elements were then changed. r²SCAN made and undid 12 defects in it, to let it settle, and relaxed its atoms and its period. A real interface has many local structures, and this is only one model.", "method": "Plane-wave PAW DFT in our DFT code, with waves that fade out about a cutoff of 510 eV and end at 561, the one k-point (¼, ¼, ¼) and 0.01 eV of Gaussian smearing. The meta-GGA r²SCAN and the screened hybrid HSE06 each relaxed all the atoms, at a fixed lattice. The learned potential PET-MAD, which knows no charge, relaxed 163 starts near this site and proposed 32 forms. Rough neutral single points, and then the relaxed states' orbitals, suggested which charges could be stable with the Fermi level between about -1.6 and 2.7 eV on HSE06's scale below. No charge past ±4 was tried, nor past ±2 in a cell that differs from the clean one only by an O atom or an added H. r²SCAN relaxed the likeliest forms, and some that were built by rule, with the charge +1, 0, −1 or −2. In each charge that it held, it also relaxed any new form among the lowest two that another learned potential found from those forms and 32 or more distortions. That search had two rounds, whose starts and forms are counted together, repeats included. The second had more and other distortions, and handed up to twice as many forms to r²SCAN. HSE06 relaxed the lowest of them and further starts, with the charge +1, 0, −1 or −2. Each charge's lowest state was then solved again, in every functional, with a free spin and a search for lower electronic states. A charge counts only if it stays at the defect. Its periodic images are removed by this study's own solution of Komsa and Pasquarello's model, with a Gaussian charge and a fitted dipole between layers of calculated permittivity, lined up at the far atoms. As a check, HSE06 relaxed each state again in a cell of twice the area, without that search. A layer's band edges are calculated apart, in the same functional on a k-mesh, and lined up by the potential at its inner atoms. They are the bulk material's, and lack a thin layer's confinement, though a monolayer's are those of the lone sheet. A crystal's have r²SCAN's shift from spin–orbit coupling, which nothing else has, and a glass's lie in the tails of its bands. No energy has vibrations or temperature.", "known_errors": "Against 10 measured levels of dangling bonds at Si and SiC under SiO₂, HSE06 was 0.58 eV off on average (28% of the gap). That failed our check, as it did no better between like cases than predicting no change. On Si its +1/0 levels were on average 0.31 eV too low (28%), and its 0/−1 levels 0.13 eV too high (12%). On SiC those of a C adatom over a second-layer C, which may not be the measured centre, were 2.01 eV too high (62%). Against 46 measured levels of main-group defects in bulk crystals, placed in the middle of such stacks' channels, HSE06 gave a value for 43, and was 0.13 eV off on average (7% of the gap). That missed our marks, but beat predicting no change between like cases. Against 24 measured levels of transition metals placed likewise, HSE06 was 0.18 eV off on average (13% of the gap). That passed our check. Against 9 measured levels in insulators, which are less surely assigned, HSE06 gave a value for 7, and was 0.54 eV off on average (8% of the insulator's calculated gap), mostly too low. That missed our marks, but beat predicting no change between like cases. Against 36 measured valence offsets at insulators, HSE06 was 0.73 eV off on average (36% of their size), mostly too low. That missed our marks, but beat predicting no change between like cases. HSE06's isotropic hyperfine couplings were a median of 22% from 9 measured ones. That missed our marks, but beat predicting no change between like cases. This stack's HSE06 barrier for holes from Si into amorphous SiO₂, as a mean over its interfaces, is 0.61 eV (14%) under the median of 4 laboratories' measurements. This stack's HSE06 barrier for electrons from the valence edge of Si into amorphous SiO₂, as a mean over its interfaces, is 0.63 eV (15%) under the median of 2 laboratories' measurements. A 4×4 k-mesh moved r²SCAN's formation energies of seven defects by up to 0.03 eV (about 1%) in a stack on Si that is 12 Å wide, and a Si vacancy's by 0.18 eV (about 5%) in one of 11 Å. The search for forms had one round unless the method says two, and it can miss a lower one, above all in a glass. After one round, a harder search put some charge over 0.1 eV lower in r²SCAN in 18 of 70 random defects, by 0.55 eV on average (19% of those formation energies) and up to 1.3. After two, a third round did so in 8 of 50 others, by 0.47 eV on average (23% of those formation energies) and up to 1.0. A state with fewer than two unpaired electrons had our DFT code's light search for lower electronic states, and its standard one lowered none of 180 such states. In 139 defects, VASP's r²SCAN levels on the same structures differed by 0.02 eV on average (0.8% of the first layer's HSE06 gap).", "notes": ["In HSE06's charge 0 and −1 the added atom has pushed one of the stack's own over 2 Å away. The place given is the added atom's, and the trap may lie several Å from it.", "A cell of twice the area moves HSE06's energy of charge −1 by -0.16 eV, so the values aren't converged to better than that.", "In a cell of twice the area, charge −1 and −2 relaxed to other bonds, which is part of its change there.", "The defect may have further levels in its own layer's wider gap, since a charge whose orbital lies in the bands of Si can't be kept on it here.", "At a level outside the gap of Si, one of the two charges would in time give its carrier to those bands. It stays at the defect here, since this thin cell's gap is wider or its own atoms hold it."], "conventions": "Edges, levels and orbitals count from each functional's own valence edge of Si, where that layer comes nearest to the defect. A formation energy has the Fermi level there, and exchanges atoms with O₂ molecules. Atoms keep their numbers in the clean stack. The near atoms' places count from the defect's centre, with z across the layers. Each is at its periodic image nearest that, so a bond may cross the cell's edge. An IAO charge is an atom's charge in our DFT code's intrinsic atomic orbitals. A distortion includes any shift of whole layers against each other, which so small a cell can exaggerate.", "band_edges_eV": {"HSE06": {"Si": {"valence": 0.0, "conduction": 1.13}, "amorphous ZrO₂": {"valence": -3.3, "conduction": 1.77}, "amorphous SiO₂": {"valence": -3.82, "conduction": 3.66}}, "HISS": {"Si": {"valence": 0.0, "conduction": 1.41}, "amorphous ZrO₂": {"valence": -3.71, "conduction": 2.15}, "amorphous SiO₂": {"valence": -4.33, "conduction": 4.21}}, "TASK": {"Si": {"valence": 0.0, "conduction": 1.0}, "amorphous ZrO₂": {"valence": -3.06, "conduction": 1.61}, "amorphous SiO₂": {"valence": -3.59, "conduction": 4.9}}, "r²SCAN": {"Si": {"valence": 0.0, "conduction": 0.76}, "amorphous ZrO₂": {"valence": -2.84, "conduction": 1.16}, "amorphous SiO₂": {"valence": -3.23, "conduction": 3.13}}, "G₀W₀ from HSE06, in the bulk crystal, on HSE06's scale, with no like correction to the defect's levels": {"known_error": "G₀W₀'s edges aren't shown to be better than the hybrids'. It has no vertex terms or vibrations, its gap of Si is 1.41 eV, or 26% over the 1.12 measured at room temperature, and a start from r²SCAN made seven crystals' gaps 6 to 15% narrower.", "Si": {"valence": -0.55, "conduction": 0.86}}}, "lowest held charges as the Fermi level rises through the gap of Si": {"HSE06": ["−2"], "HISS": ["−2"], "TASK": ["−2"], "r²SCAN": ["−2"]}, "charge_transition_levels": [{"charges": "0/−1", "eV": {"HSE06": -0.26, "HISS": 0.03, "TASK": -1.11, "r²SCAN": -0.78}, "against Si": {"under the valence edge": ["HSE06", "TASK", "r²SCAN"], "in the gap": ["HISS"]}, "in_HSE06": {"both_charges_can_be_the_lowest": false, "mass_weighted_distortion_angstrom_root_u": 6.8, "note": "The two charges differ in their bonds, so the distortion and any relaxation energy include that rebonding, which may have a barrier.", "from the edges of Si, eV": {"over_valence": -0.26, "under_conduction": 1.38}, "from the edges of amorphous ZrO₂, eV": {"over_valence": 3.04, "under_conduction": 2.02}, "from the edges of amorphous SiO₂, eV": {"over_valence": 3.56, "under_conduction": 3.91}, "eV in a cell of twice the area": -0.33}}, {"charges": "0/−2", "eV": {"HSE06": -0.77, "HISS": -0.62, "TASK": -1.22, "r²SCAN": -1.11}, "against Si": {"under the valence edge": ["HSE06", "HISS", "TASK", "r²SCAN"]}, "in_HSE06": {"both_charges_can_be_the_lowest": true, "mass_weighted_distortion_angstrom_root_u": 16.5, "note": "The two charges differ in their bonds, so the distortion and any relaxation energy include that rebonding, which may have a barrier.", "from the edges of Si, eV": {"over_valence": -0.77, "under_conduction": 1.9}, "from the edges of amorphous ZrO₂, eV": {"over_valence": 2.53, "under_conduction": 2.54}, "from the edges of amorphous SiO₂, eV": {"over_valence": 3.04, "under_conduction": 4.43}, "eV in a cell of twice the area": -0.7}}, {"charges": "−1/−2", "eV": {"HSE06": -1.29, "HISS": -1.26, "TASK": -1.33, "r²SCAN": -1.44}, "against Si": {"under the valence edge": ["HSE06", "HISS", "TASK", "r²SCAN"]}, "in_HSE06": {"both_charges_can_be_the_lowest": false, "mass_weighted_distortion_angstrom_root_u": 14.5, "note": "The two charges differ in their bonds, so the distortion and any relaxation energy include that rebonding, which may have a barrier.", "from the edges of Si, eV": {"over_valence": -1.29, "under_conduction": 2.41}, "from the edges of amorphous ZrO₂, eV": {"over_valence": 2.01, "under_conduction": 3.05}, "from the edges of amorphous SiO₂, eV": {"over_valence": 2.53, "under_conduction": 4.95}, "eV in a cell of twice the area": -1.06}}], "U = E(q+1) + E(q−1) − 2E(q), in eV, by q": {"−1": {"HSE06": -1.03, "HISS": -1.29, "TASK": -0.22, "r²SCAN": -0.66}}, "charge_states": [{"charge": "0", "formation_energy_eV": {"HSE06": 0.95, "HISS": 0.92, "r²SCAN": 0.86}, "in_HSE06": {"net_spin_moment_mu_B": 0, "atoms": [{"atom": "O290", "bonds_angstrom": {"Si198": 1.583, "Si257": 1.61}, "bond_angles_degrees": [159.7], "iao_charge": -0.92}, {"atom": "O145", "bonds_angstrom": {"O223": 1.446, "Zr266": 2.113, "Zr278": 2.221}, "bond_angles_degrees": [83.0, 96.8, 115.2], "iao_charge": -0.41, "iao_charge_in_the_clean_stack": -0.88}, {"atom": "Si198", "bonds_angstrom": {"O280": 1.575, "O290": 1.583, "O192": 1.656, "O223": 1.678}, "bond_angles_degrees": [93.7, 105.9, 112.1, 112.3, 114.2, 116.8], "iao_charge": 1.8, "iao_charge_in_the_clean_stack": 1.77}, {"atom": "O223", "bonds_angstrom": {"O145": 1.446, "Si198": 1.678}, "bond_angles_degrees": [100.2], "iao_charge": -0.46, "iao_charge_in_the_clean_stack": -0.91}, {"atom": "Si257", "bonds_angstrom": {"O177": 1.604, "O290": 1.61, "O117": 1.617, "O213": 1.627}, "bond_angles_degrees": [104.2, 108.8, 109.8, 110.2, 111.7, 111.8], "iao_charge": 1.84, "iao_charge_in_the_clean_stack": 1.83}], "new_bonds_angstrom": {"O145–O223": 1.45, "Si198–O290": 1.58, "Si257–O290": 1.61}, "broken_bonds_angstrom": {"O145–Si198": 2.4, "O223–Si257": 4.13}, "largest_move_of_a_host_atom_angstrom": {"within 5 Å": 2.27, "beyond": 0.19}, "included_correction_for_periodic_images_eV": 0.0, "near_atoms_angstrom": {"O290": [0.0, 0.0, 0.0], "Si198": [-0.85, 0.14, -1.33], "Si257": [1.2, 0.21, 1.05], "O117": [0.49, 0.1, 2.5], "O223": [-2.46, 0.05, -0.86], "O177": [1.85, 1.65, 0.81], "O280": [-0.44, -0.92, -2.42], "O213": [2.33, -0.95, 0.85], "O192": [-0.97, 1.71, -1.83], "O258": [2.23, -2.25, -1.4], "O209": [-2.15, -2.63, -0.74], "Si131": [2.52, -2.43, 0.23], "O162": [1.61, 2.05, -2.34], "O112": [-2.1, -2.08, 2.05], "O161": [1.28, -3.3, 0.76], "Si166": [0.16, 2.61, -2.65], "O145": [-3.11, 0.06, -2.15], "Zr266": [-3.53, 2.06, -1.63], "Zr278": [-5.2, -0.66, -2.16]}}, "change of HSE06's formation energy in a cell of twice the area, eV": -0.09, "higher_forms_without_the_electronic_search": {"r²SCAN": [{"eV_higher": 0.47, "net_spin_moment_mu_B": 0, "new_bonds_angstrom": {"O223–O290": 1.47, "Si257–O290": 1.65}, "broken_bonds_angstrom": {"O223–Si257": 2.66}}, {"eV_higher": 0.71, "net_spin_moment_mu_B": 0, "new_bonds_angstrom": {"O161–O290": 1.48, "Si185–O290": 1.66}, "broken_bonds_angstrom": {"O161–Si185": 2.33}}, {"eV_higher": 0.97, "net_spin_moment_mu_B": 0, "new_bonds_angstrom": {"Si181–O290": 1.63, "Si198–O209": 1.76, "O209–Zr250": 2.11, "O209–O280": 1.53, "Si228–O290": 1.64}, "broken_bonds_angstrom": {"Si181–O209": 2.83, "O209–Si228": 3.97, "Zr250–O280": 2.89}}, {"eV_higher": 1.1, "net_spin_moment_mu_B": 0, "new_bonds_angstrom": {"O209–O290": 1.46, "Si228–O290": 1.66}, "broken_bonds_angstrom": {"O209–Si228": 2.5}}]}}, {"charge": "−1", "formation_energy_eV": {"HSE06": 0.7, "HISS": 0.95, "r²SCAN": 0.08}, "in_HSE06": {"net_spin_moment_mu_B": 1, "atoms": [{"atom": "O290", "bonds_angstrom": {"Si257": 1.588, "Si198": 1.606}, "bond_angles_degrees": [165.0], "iao_charge": -0.93}, {"atom": "O145", "bonds_angstrom": {"Zr266": 2.011, "Zr278": 2.107}, "bond_angles_degrees": [98.7], "iao_charge": -0.56, "iao_charge_in_the_clean_stack": -0.88}, {"atom": "O223", "bonds_angstrom": {"Si198": 1.621, "Zr266": 2.251}, "bond_angles_degrees": [104.1], "iao_charge": -0.71, "iao_charge_in_the_clean_stack": -0.91}, {"atom": "Zr136", "bonds_angstrom": {"O226": 1.966, "O124": 2.009, "O167": 2.031, "O288": 2.086, "O238": 2.123}, "iao_charge": 1.6, "iao_charge_in_the_clean_stack": 1.61}, {"atom": "O165", "bonds_angstrom": {"Zr148": 2.057, "Zr168": 2.158, "Zr274": 2.332}, "bond_angles_degrees": [104.7, 109.3, 114.4], "iao_charge": -0.83, "iao_charge_in_the_clean_stack": -0.82}, {"atom": "Si198", "bonds_angstrom": {"O280": 1.604, "O290": 1.606, "O223": 1.621, "O192": 1.681}, "bond_angles_degrees": [94.8, 104.4, 106.5, 110.8, 113.1, 126.6], "iao_charge": 1.77, "iao_charge_in_the_clean_stack": 1.77}, {"atom": "Si257", "bonds_angstrom": {"O290": 1.588, "O177": 1.604, "O117": 1.631, "O213": 1.632}, "bond_angles_degrees": [107.6, 108.8, 109.1, 109.2, 110.5, 111.5], "iao_charge": 1.83, "iao_charge_in_the_clean_stack": 1.83}], "new_bonds_angstrom": {"O165–Zr274": 2.33, "Si198–O290": 1.61, "O223–Zr266": 2.25, "Si257–O290": 1.59}, "broken_bonds_angstrom": {"Zr136–O165": 2.88, "O145–Si198": 2.5, "O223–Si257": 3.93}, "largest_move_of_a_host_atom_angstrom": {"within 5 Å": 2.11, "beyond": 0.6}, "hirshfeld_spins": {"O145": 0.51, "O223": 0.45}, "hyperfine_couplings_MHz": [{"atom": "O145", "isotope": "O-17", "isotropic": -74.3, "principal_values": [-250.8, 13.3, 14.4]}, {"atom": "O223", "isotope": "O-17", "isotropic": -59.2, "principal_values": [-219.0, 19.1, 22.2]}, {"atom": "Si198", "isotope": "Si-29", "isotropic": 23.7, "principal_values": [22.5, 23.8, 24.8]}, {"atom": "Zr266", "isotope": "Zr-91", "isotropic": 16.0, "principal_values": [14.9, 15.7, 17.4]}], "localised_orbitals": [{"eV": 1.11, "spin": "down", "filling": 0.0, "share_on_the_near_atoms": 0.44, "largest_shares": {"O145": 0.42, "O223": 0.4}}], "included_correction_for_periodic_images_eV": -0.05, "near_atoms_angstrom": {"O290": [0.18, -0.05, -0.11], "Si198": [-0.94, 0.13, -1.25], "Si257": [1.27, 0.19, 1.02], "O223": [-2.36, 0.26, -0.49], "O117": [0.51, 0.1, 2.46], "O280": [-0.54, -0.95, -2.37], "O177": [1.89, 1.66, 0.85], "O192": [-0.95, 1.71, -1.83], "O213": [2.41, -0.96, 0.9], "O209": [-2.17, -2.58, -0.73], "O258": [2.27, -2.24, -1.39], "Si131": [2.56, -2.43, 0.23], "O162": [1.65, 2.08, -2.34], "O112": [-2.1, -2.08, 2.07], "O161": [1.31, -3.29, 0.78], "Si166": [0.19, 2.59, -2.64], "O145": [-3.16, 0.08, -2.38], "Zr266": [-3.42, 1.91, -1.59], "Zr278": [-5.14, -0.63, -2.19], "O288": [-2.41, 0.37, -5.8], "O226": [-4.78, -0.82, -4.31], "Zr168": [-1.11, -1.02, -6.82], "Zr148": [-1.93, -4.14, -5.36], "O165": [-2.56, -2.6, -6.56], "Zr136": [-4.33, -0.36, -6.17], "O124": [5.17, 1.03, -6.6], "O167": [-5.26, -2.16, -6.34], "O238": [-3.84, 0.19, -8.16], "Zr274": [-2.99, -3.59, -8.63]}}, "change of HSE06's formation energy in a cell of twice the area, eV": -0.16}, {"charge": "−2", "formation_energy_eV": {"HSE06": -0.59, "HISS": -0.31, "r²SCAN": -1.36}, "in_HSE06": {"net_spin_moment_mu_B": 0, "atoms": [{"atom": "O290", "bonds_angstrom": {"Si257": 1.581, "Si198": 1.615}, "bond_angles_degrees": [157.8], "iao_charge": -0.93}, {"atom": "Zr126", "bonds_angstrom": {"O137": 1.927, "O227": 2.027, "O219": 2.116, "O188": 2.17, "O187": 2.225, "O267": 2.344}, "iao_charge": 1.57, "iao_charge_in_the_clean_stack": 1.58}, {"atom": "O133", "bonds_angstrom": {"Si224": 1.643, "Zr206": 2.151, "Zr202": 2.539}, "bond_angles_degrees": [92.6, 121.7, 145.6], "iao_charge": -0.9, "iao_charge_in_the_clean_stack": -0.9}, {"atom": "O137", "bonds_angstrom": {"Zr126": 1.927, "Zr148": 2.061}, "bond_angles_degrees": [105.7], "iao_charge": -0.76, "iao_charge_in_the_clean_stack": -0.81}, {"atom": "Zr204", "bonds_angstrom": {"O240": 1.907, "O219": 2.007, "O193": 2.027, "O288": 2.05, "O247": 2.47}, "iao_charge": 1.67, "iao_charge_in_the_clean_stack": 1.64}, {"atom": "O145", "bonds_angstrom": {"Zr266": 1.911, "Zr278": 1.995}, "bond_angles_degrees": [102.9], "iao_charge": -0.69, "iao_charge_in_the_clean_stack": -0.88}, {"atom": "Si198", "bonds_angstrom": {"O223": 1.603, "O280": 1.607, "O290": 1.615, "O192": 1.719}, "bond_angles_degrees": [100.2, 104.6, 105.5, 108.6, 116.1, 119.4], "iao_charge": 1.79, "iao_charge_in_the_clean_stack": 1.77}, {"atom": "O173", "bonds_angstrom": {"Si135": 1.614, "Zr140": 1.972}, "bond_angles_degrees": [150.2], "iao_charge": -0.85, "iao_charge_in_the_clean_stack": -0.86}], "new_bonds_angstrom": {"Zr126–O267": 2.34, "O165–Zr274": 2.28, "Si198–O290": 1.62, "Zr204–O247": 2.47, "O223–Si228": 1.7, "Si257–O290": 1.58}, "broken_bonds_angstrom": {"Zr126–O133": 2.84, "O137–Zr204": 2.98, "O145–Si198": 2.69, "O173–Zr208": 2.87, "O223–Si257": 3.69, "Zr250–O258": 2.91}, "largest_move_of_a_host_atom_angstrom": {"within 5 Å": 1.78, "beyond": 0.7}, "included_correction_for_periodic_images_eV": -0.02, "near_atoms_angstrom": {"O290": [0.53, -0.08, -0.17], "Si198": [-0.88, -0.2, -0.94], "Si257": [1.52, 0.2, 1.03], "O223": [-1.89, -0.85, 0.11], "O192": [-1.1, 1.44, -1.42], "O117": [0.7, 0.09, 2.44], "O280": [-0.55, -1.07, -2.25], "O177": [2.13, 1.67, 0.93], "O213": [2.7, -0.92, 0.93], "O162": [1.57, 1.99, -1.99], "Si166": [0.05, 2.36, -2.25], "O258": [2.34, -2.25, -1.35], "O112": [-2.05, -1.83, 2.31], "Si131": [2.83, -2.38, 0.24], "O209": [-2.2, -3.02, -0.92], "O161": [1.74, -3.33, 0.9], "O145": [-3.25, 0.06, -2.18], "O240": [-0.19, 2.07, -3.82], "Zr266": [-3.48, 1.92, -1.79], "O219": [-2.96, 2.54, -3.89], "Zr278": [-5.13, -0.62, -2.2], "Zr204": [-1.54, 1.92, -5.17], "O247": [0.21, 0.43, -6.07], "O288": [-2.44, 0.19, -5.78], "O187": [-4.47, 3.9, -2.1], "O267": [-3.36, -4.94, -2.3], "Zr148": [-1.99, -4.08, -5.44], "O137": [-1.96, 4.85, -4.8], "Zr126": [-3.73, 4.5, -4.11], "Zr206": [3.17, -5.39, -3.98], "Si224": [-4.86, 5.43, -1.76], "O193": [-1.05, 2.9, -6.88], "Zr202": [-5.38, -2.96, -4.41], "O133": [5.0, -4.96, -2.94], "O188": [-3.96, -4.38, -4.88], "O227": [-4.85, 3.87, -5.67], "Si135": [-4.59, 1.4, -12.37], "O173": [-3.53, 2.4, -13.07], "Zr140": [-1.67, 3.01, -13.32]}}, "change of HSE06's formation energy in a cell of twice the area, eV": 0.06, "higher_forms_without_the_electronic_search": {"r²SCAN": [{"eV_higher": 0.12, "net_spin_moment_mu_B": 0, "new_bonds_angstrom": {"Zr126–O267": 2.36, "O165–Zr274": 2.35, "Si198–O290": 1.7, "O223–Si228": 1.67, "Si257–O290": 1.58}, "broken_bonds_angstrom": {"Zr126–O207": 3.18, "O223–Si257": 3.54}}, {"eV_higher": 0.15, "net_spin_moment_mu_B": 0, "new_bonds_angstrom": {"O192–Zr204": 2.33, "Si198–O290": 1.72, "O223–Zr266": 1.92, "Si257–O290": 1.59}, "broken_bonds_angstrom": {"O192–Zr266": 3.35, "O223–Si257": 3.49}}, {"eV_higher": 0.42, "net_spin_moment_mu_B": 0, "new_bonds_angstrom": {"Si181–O194": 1.63, "Si228–O290": 1.57, "Si257–O290": 1.76}, "broken_bonds_angstrom": {"O159–Si181": 3.39, "O194–Si228": 3.23}}, {"eV_higher": 0.54, "net_spin_moment_mu_B": 0, "new_bonds_angstrom": {"Si198–O290": 1.64, "O223–Zr266": 1.78, "Si257–O290": 1.61}, "broken_bonds_angstrom": {"Si198–O223": 3.85, "O223–Si257": 4.81}}, {"eV_higher": 0.76, "net_spin_moment_mu_B": 0, "new_bonds_angstrom": {"O165–Zr274": 2.29, "Si198–O290": 1.62, "O223–Zr266": 2.15, "Si257–O290": 1.58}, "broken_bonds_angstrom": {"Zr136–O165": 2.89, "O145–Si198": 2.68, "O223–Si257": 3.7}}, {"eV_higher": 2.09, "net_spin_moment_mu_B": 0, "new_bonds_angstrom": {"Zr126–O267": 2.66, "Si185–O290": 1.66, "Si228–O290": 1.75}}]}}], "to_add_to_HSE06's_formation_energies_eV": {"with O from amorphous SiO₂ that is in equilibrium with the element Si": 4.29}, "charges_tried_and_not_held": {"HSE06": {"+1": "a hole lay in the stack's own filled states, wholly or in part"}, "r²SCAN": {"+1": "a hole lay in the stack's own filled states, wholly or in part"}}, "agreement_of_the_functionals": {"formation_energies_of_one_sign": "3 of 3"}, "run_times": ["r²SCAN relaxation in our DFT code, 12 runs (289 to 290 atoms): 106 to 597 s each on 16 vCPUs (AMD EPYC, Intel Xeon).", "search of the defect's forms with the learned potential PET-MAD, 2 runs (290 atoms): 1,154 to 1,265 s each on 16 vCPUs (AMD EPYC).", "r²SCAN single point with a search for lower states in our DFT code (289 atoms): 267 s on 16 vCPUs (AMD EPYC).", "r²SCAN rough single points on the proposed forms in our DFT code, 8 runs (290 atoms): 145 to 401 s each on 16 vCPUs (AMD EPYC, AMD EPYC 9755, Intel Xeon).", "relaxations with a learned potential, and not DFT, 5 runs (290 atoms): 5 to 17 s each on one shared H100.", "r²SCAN single point with a search for lower states in our DFT code, 5 runs (290 atoms): 17 to 18 s each on one H100.", "r²SCAN relaxation in our DFT code, 16 runs (289 to 290 atoms): 13 to 24 s each on one H100.", "HSE06 relaxation in our DFT code (289 atoms): 528 s on 32 vCPUs (AMD EPYC).", "HSE06 single point with a search for lower states in our DFT code (289 atoms): 1,065 s on 32 vCPUs (AMD EPYC).", "HSE06 relaxation in our DFT code, 9 runs (290 to 579 atoms): 21 to 124 s each on one H100.", "HSE06 single point with a search for lower states in our DFT code, 4 runs (290 atoms): 55 to 204 s each on one H100.", "HISS single point with a search for lower states in our DFT code, 3 runs (290 atoms): 77 to 80 s each on one H100.", "HISS single point with a search for lower states in our DFT code (289 atoms): 1,199 s on 32 vCPUs (AMD EPYC).", "TASK single point with a search for lower states in our DFT code, 3 runs (290 atoms): 18 to 22 s each on one H100.", "TASK single point with a search for lower states in our DFT code (289 atoms): 371 s on 16 vCPUs (AMD EPYC)."]}